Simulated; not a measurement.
{"formula": "La5SbSe4", "space_group": "I4/mmm", "property": "Mössbauer parameters", "of": {"nucleus": "121Sb"}, "method": {"name": "r²SCAN+rVV10", "program": "dft", "known_error": "In our tests its isomer shifts missed 16 measured ones by 0.5 mm/s on average, and its quadrupole couplings missed 83 measured ones of various elements, three of them Sb's, by 10% in the median."}, "notes": ["The parameters are for atoms at rest. Velocities are for the γ ray of 37.13 keV. The coupling is eQVzz, for the ground level's tabulated quadrupole moment Q of −543 mb (Stone, IAEA, INDC(NDS)-0833, 2021).", "The isomer shift is against InSb, from the density at the nucleus by a straight line that is fitted to the measured shifts of 16 sites. In our tests that line put InSb itself at +0.47 mm/s, and not at zero. How well it ranks similar crystals hasn't been tested.", "Spin–orbit coupling is left out, which can move the gradients at and beside Sb. In our tests it moved some heavy elements' by next to nothing, and Bi's in Bi₂Se₃ by over half."], "values": {"sites": {"Sb": {"isomer_shift_mm_per_s": 1.03, "quadrupole_coupling_mm_per_s": -1.34, "Vzz_1e21_V_per_m2": 3.06, "asymmetry": 0, "Vzz_axis": "along c (towards a neighbouring La)"}}}, "structure": {"cell": {"a": 4.375, "c": 30.834}, "sites": [["La", "2a", 0, 0, 0], ["La", "4e", 0, 0, 0.201], ["La", "4e", 0, 0, 0.3967], ["Sb", "2b", 0, 0, 0.5], ["Se", "4e", 0, 0, 0.1014], ["Se", "4e", 0, 0, 0.2989]], "relaxed_in": "r²SCAN+rVV10", "starting_structure": "a guess, made by putting other elements into a known structure and scaling its cell"}, "ground_state": {"method": "r²SCAN+rVV10", "program": "dft", "energy_above_hull_meV_per_atom": 21, "magnetic_order": "none"}, "notes_on_the_results": {"notes": ["By Löwdin's projections, Sb's valence shell holds 1.48 s and 3.83 p electrons, of which the p orbital along the axis of Vzz holds 1.28 electrons, and the two across it 1.27 each on average. These counts move charge from anions to cations, so they compare only between sites with like neighbours, and to about 0.03 electron. In our tests an imbalance of under 0.2 electron followed the gradient poorly. In a few test crystals an s electron was worth about −19 mm/s of shift, and a p electron +1.", "The remaining notes are on the crystal's structure and ground state.", "Another structure of this formula, one from Alexandria in space group Immm, lies 9 meV per atom below the crystal."]}, "run_times": {"this_property": ["r²SCAN+rVV10 single point with electric field gradients, 2 runs (10 atoms): 12 s (675 k-points) and 20 s (1,600 k-points) on 16 vCPUs (AMD EPYC).", "r²SCAN+rVV10 single point (10 atoms, 288 k-points): 38 s on 4 vCPUs (AMD EPYC).", "Together these used 11 vCPU-minutes."]}}